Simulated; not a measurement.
{"formula": "Ca5NbN5", "space_group": "Cm", "property": "second-order optical susceptibility", "method": {"name": "r²SCAN perturbation theory to third order, for the electrons at low frequency with the ions held", "program": "The DFT code, with our own scripts for the figures over directions", "known_error": "In our tests on CdTe, ZnGeP₂, GaAs and ZnO, whose gaps in r²SCAN are under 1.5 eV, the largest entries were 1.2, 1.2, 1.35 and 3.2 times those measured with infrared light (ZnO's by Zu et al., arXiv:2304.14532), and a smaller entry was far rougher."}, "notes": ["The response has local fields but no excitons, and keeps r²SCAN's own gap, which is about 1.0 eV on its k-mesh, though a mesh can miss the band edges.", "d is half of χ⁽²⁾, in Voigt's notation with x along a, y along b and z normal to both. Symmetry, and Kleinman's at low frequency, gives the entries that aren't listed, and all change sign in the inverted crystal.", "A powder's d is Kurtz and Perry's root mean square over orientations, which ignores phase matching. The largest d is a size, without its sign."], "structure": {"cell": {"a": 11.963, "b": 6.936, "c": 8.788, "beta": 100.24}, "sites": [["Ca", "2a", 0, 0, 0], ["Ca", "2a", 0.0966, 0, 0.6746], ["Ca", "2a", 0.3665, 0, 0.3343], ["Ca", "2a", 0.5064, 0, 0.0434], ["Ca", "4b", 0.1226, 0.2413, 0.3493], ["Ca", "4b", 0.2376, 0.2552, 0.0173], ["Ca", "4b", 0.3622, 0.261, 0.6572], ["Nb", "2a", 0.6081, 0, 0.7299], ["Nb", "2a", 0.871, 0, 0.2797], ["N", "2a", 0.1835, 0, 0.1551], ["N", "2a", 0.2468, 0, 0.541], ["N", "2a", 0.5573, 0, 0.5103], ["N", "2a", 0.7035, 0, 0.2029], ["N", "2a", 0.7745, 0, 0.8067], ["N", "2a", 0.9256, 0, 0.4987], ["N", "4b", 0.0487, 0.2764, 0.833], ["N", "4b", 0.4276, 0.2741, 0.1816]], "relaxed_in": "r²SCAN", "starting_structure": "a calculated one from the Materials Project"}, "values": {"powder_d_pm_per_V": 21.6, "largest_d_with_pump_and_harmonic_polarised_alike_pm_per_V": 44.5, "light_polarised_for_that_d": "at θ = 14° from z and φ = 0° from x", "d_pm_per_V": {"d33": -37.7, "d13": -18.0, "d31": 14.0, "d32": 11.2, "d11": -8.2, "d12": -1.2}, "refractive_indices_for_light_polarised": {"at θ = 83° from z and φ = 0° from x": 2.359, "along b": 2.37, "at θ = 7° from z and φ = 180° from x": 2.502}, "miller_ratio_pm_per_V": 0.193}, "ground_state": {"method": "r²SCAN", "program": "dft", "energy_above_hull_meV_per_atom": 18, "magnetic_order": "none"}, "notes_on_the_results": {"notes": ["Miller's ratio is the powder's d over the cube of the mean linear susceptibility. The run bounds its own numerical error at 0.10 pm/V in an entry of d.", "The remaining notes are on the crystal's structure and ground state.", "The crystal lies 18 meV per atom above another structure of this formula, one built by analogy with a form of Sr₅NbN₅, in space group Pbcm.", "At its size, the gap in r²SCAN is typically 20 to 40% too narrow, by our tests, and can be under half the real one."]}, "run_times": {"this_property": ["r²SCAN DFPT Raman tensors and χ⁽²⁾ with their ground state (22 atoms, 48 k-points, 100-point k-mesh for the density and further k-points of its own for the field's response): 3.4 min on 16 vCPUs (AMD EPYC)."]}}